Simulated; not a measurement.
{"formula": "KLi2RhF6", "space_group": "C2/c", "property": "Bader charges", "method": {"name": "r²SCAN, with Bader's analysis of the density", "program": "our DFT code", "known_error": "In our tests on over 100 crystals, our DFT code's and VASP's mean charges of an element differed by 0.01 e in the median, and by about 0.3 e at most, in perchlorates, where our DFT code's match a calculation with all the electrons."}, "notes": ["A Bader charge is not an oxidation state: in a salt it's usually smaller, and in an alloy it also counts how the atoms share the space.", "Our own script averages the atoms' charges, and gives any maximum of the density on a bond between two like atoms of a non-metal or metalloid to those atoms.", "The remaining notes are on the crystal's structure and ground state.", "In our tests on compounds of Rh, Ir, Pd, Pt or Au with oxygen or a halogen, the gap in r²SCAN was typically 30 to 50% narrower than HSE06's, which may itself be too wide."], "values": {"mean_charges_e": {"K": 0.91, "Li": 0.92, "Rh": 1.66, "F": -0.73}, "mean_basin_volumes_Å3": {"K": 19.6, "Li": 3.1, "Rh": 12.2, "F": 14.9}}, "structure": {"cell": {"a": 8.339, "b": 10.17, "c": 6.058, "beta": 91.79}, "sites": [["K", "4e", 0, 0.0833, 0.25], ["Li", "8f", 0.1462, 0.3976, 0.3334], ["Rh", "4e", 0, 0.7009, 0.25], ["F", "8f", 0.0634, 0.3056, 0.0667], ["F", "8f", 0.1433, 0.153, 0.6631], ["F", "8f", 0.1535, 0.4397, 0.67]], "relaxed_in": "r²SCAN", "starting_structure": "a calculated one from the Alexandria database"}, "ground_state": {"method": "r²SCAN", "program": "our DFT code", "energy_above_hull_meV_per_atom": 60, "magnetic_order": "none"}, "run_times": {"this_property": ["Our DFT code, r²SCAN single point with Bader charges (20 atoms, 150 k-points): 13 s on 16 vCPUs (Intel Xeon)."]}}